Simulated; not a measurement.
{"film": "amorphous Ga₂O₃", "gas": "NH₃", "bond": "Ga–O", "reaction": "Ga–O + NH₃ → Ga–NH₂ + H–O", "method": "Plane-wave PAW DFT in VASP 6.6.1, at Γ, in fixed periodic cells with one molecule and no spin. The learned potential PET-MAD, with D3(BJ), proposed paths from each bond's roomiest sides, chose the bonds that DFT repeats, and chose the optimiser's steps. r²SCAN+rVV10 converged every minimum and saddle on its own forces at 400 eV, and relaxed down both sides of each saddle. Vibrations, and the energies that an outcome or a doubt quotes, are also at those settings. The other energies are single points at those structures, at 600 eV and with harder PAW datasets for most non-metals, in r²SCAN+rVV10, r²SCAN, rev-vdW-DF2 and PBE0-D3(BJ), of which the last three may prefer other structures. The top and the products were also tried as a triplet and with opposed spins, in r²SCAN+rVV10.", "cells": "The film is modelled by 6 periodic cells, with no surface, which were chosen from 8 for a low energy and a wide gap. First the learned potential PET-MAD-S 1.6 quenched them from the melt at a median of about 50 K/ps, with springs to keep hot anions from pairing. r²SCAN, in an earlier build of our DFT code, then aged each by keeping whichever of over 100 local disturbances lowered it, and r²SCAN+rVV10 relaxed it to zero stress. This record uses 3 of them, with their atoms relaxed again in VASP.", "atoms_in_a_cell": {"Ga": 42, "O": 63}, "check_against_measurements": "These reactions missed our check against the literature, which is thin, and covers only H₂O and H₂ at Si–O, Ge–O, Si–Si and Si–N. With zero-point energies, r²SCAN+rVV10's lowest energies of reaction were 0.5 to 1.6 eV under four measured enthalpies, in silica, a sodium silicate and amorphous silicon, with one sign right. That mean error of 1.1 eV, or 530% of their size, misses both our first mark of 35% and the looser 0.3 eV that replaced it. Looking afterwards, we found each measured value between our lowest and typical ones, so these quickly made cells' most strained bonds are probably weaker than those that such measurements see. Only two of three measured orders were right, as H₂ came out harder to free from silicon than from its nitride. Two barriers met their mark of 25% on average, which says little: H₂'s release from silicon was 36% too high, and SiO₂'s typical barrier for H₂O matched a value that a model only extrapolates from the growth of cracks.", "known_errors": "In 14 such reactions of small molecules, all four functionals put the top too low against CCSD(T), by 0.16 to 0.23 eV on average (12 to 18%). So their agreement doesn't bound the error, and a rate may be 10³ to 10⁴ times too high at 25 °C, though tunnelling would raise the true one. Their energies of reaction were 0.03 to 0.05 eV off (4 to 8%). At 26 bonds in films, none of them a sulphide or selenide, our second DFT code agreed in r²SCAN+rVV10 to about 0.01 eV (1 to 2%). So did a 2×2×2 mesh, but for In₂O₃ and silicon's Si–Si, where it was 0.05 to 0.08 eV higher (3 to 13%). The search can miss the molecule's lowest pose near a bond, which leaves a barrier too low. The rest is by the learned potential. In a cell twice as wide, tops moved by 0.05 eV on average (3%) and products by 0.08 eV (13%), mostly down. The choice of random bonds leaves a typical value unsure by about 0.2 eV (11% of a top, and 27% of an energy of reaction), and a lowest value depends on these cells' few most strained bonds. The search is less sure in a film with a metal. In three of six such cases, twice the effort found a top or products 0.3 to 0.4 eV lower (about half the lowest values' mean size). It moved medians by up to 0.4 eV (45% of their mean size) for H₂O, and by up to 1.9 eV (160%) for HBr in Al₂O₃, so a large molecule's typical values in a dense film mean little.", "definitions": "The molecule H–Y splits across one of the film's bonds M–X, to give M–Y and X–H. Here M is Ga, X is O, and Y is the molecule's N. At a metal, Y usually ends among several cations, of which M is only one and needn't be the nearest, so a film's different bonds can give much the same products. Energies over the free gas include the strain of making room in a cell of fixed volume, which a surface would spare, and which can outweigh the bonds' own energies in a dense film or for a large molecule. The molecule reacts alone, inside the film. A second molecule, a surface, a charge or a radical can lower the barrier greatly. Other reactions, as where H goes to an atom that isn't bonded to M, weren't searched, and may be easier or end lower. These products too may lie lower once they have moved further apart. The top is the path's highest saddle, and the barrier counts from the lowest minimum found before it, which is usually the intact molecule near the bond or bound to M. Its way through the film to that minimum isn't included, and may be the slower step. The potential also proposed other forms of the molecule and of the products near the path's two ends, and the ways between those and the path weren't followed. The energy of reaction is that of the products' lowest form found. Where the film relaxed lower once the gas was taken away, energies count from that. Rates are for one bond, by harmonic transition-state theory, with no tunnelling or back reaction. Only the molecule, M, X and X's own H vibrate, none more softly than 60 cm⁻¹. A prefactor goes with the barrier as given, and so holds the zero-point term. The rate at 1 bar is the rate once there times the chance that a molecule is there, in equilibrium with an ideal gas, and free energies have each gas at 1 bar. The film needn't last at these temperatures.", "search": "The cells have 575 such bonds. The potential searched 24 at random, and 24 more whose tops or products were their cell's lowest in a quicker look at the rest. At the random ones it found a saddle at 22 and products that didn't last at 2. Those counts aren't DFT's.", "summary_eV": {"the lowest top over the free gas": {"r²SCAN+rVV10": -0.32, "r²SCAN": 0.03, "rev-vdW-DF2": -0.14, "PBE0-D3(BJ)": -0.21, "note": "M and X stay bonded. With the gas taken from the path's start, the film relaxes to a form 0.20 eV over its first, so energies over the bare film may be too high by as much, and the barrier off by as much."}, "the barrier at the bond with the lowest top": {"r²SCAN+rVV10": 0.85, "r²SCAN": 0.86, "rev-vdW-DF2": 0.91, "PBE0-D3(BJ)": 0.89, "note": "M and X stay bonded. With the gas taken from the path's start, the film relaxes to a form 0.20 eV over its first, so energies over the bare film may be too high by as much, and the barrier off by as much."}, "the lowest energy of reaction": {"r²SCAN+rVV10": -1.18, "r²SCAN": -0.83, "rev-vdW-DF2": -0.97, "PBE0-D3(BJ)": -1.07, "note": "M and X stay bonded. With the gas taken from the path's start, the film relaxes to a form 0.20 eV over its first, so energies over the bare film may be too high by as much, and the barrier off by as much."}, "a typical top over the free gas": {"r²SCAN+rVV10": 2.16, "r²SCAN": 2.51, "rev-vdW-DF2": 2.33, "PBE0-D3(BJ)": 2.26, "note": "It's over 3 bonds. M and X stay bonded at 2 of them. A doubt at one of them: With the gas taken from the path's start, the film relaxes to a form 0.30 eV over its first, so energies over the bare film may be too high by as much, and the barrier off by as much. The path's own end is only 0.04 eV under its top, so the way on to the products' lowest form may pass higher. A doubt at one of them: With the gas taken from the path's start, the film relaxes to a form 0.30 eV over its first, so energies over the bare film may be too high by as much, and the barrier off by as much."}, "a typical barrier": {"note": "None is given at a metal, where it would mostly measure dragging a bound molecule from another cation to a crowded bond."}, "a typical energy of reaction": {"r²SCAN+rVV10": 0.97, "r²SCAN": 1.33, "rev-vdW-DF2": 1.1, "PBE0-D3(BJ)": 1.11, "note": "It's over 3 bonds. M and X stay bonded at 2 of them. A doubt at one of them: With the gas taken from the path's start, the film relaxes to a form 0.30 eV over its first, so energies over the bare film may be too high by as much, and the barrier off by as much. A doubt at one of them: With the gas taken from the path's start, the film relaxes to a form 0.30 eV over its first, so energies over the bare film may be too high by as much, and the barrier off by as much."}}, "methods_agree_on": {"the sign of the lowest energy of reaction": true, "the sign of a typical energy of reaction": true, "the order of the bonds' tops": false, "the order of their energies of reaction": true}, "bonds": [{"cell": 1, "atoms_M_and_X": [14, 69], "chosen_for": "a low top and low products", "outcome": "The path has one saddle. With the rest of the film held, the reacting atoms have no unstable vibration at the top, so their softest stands in for it, and any rate is rougher. The products' lowest form is 0.52 eV under the path's own end. M and X stay bonded in the products.", "over_the_free_gas_and_the_bare_film_eV": {"before the top": {"r²SCAN+rVV10": -1.17, "r²SCAN": -0.84, "rev-vdW-DF2": -1.06, "PBE0-D3(BJ)": -1.09}, "top": {"r²SCAN+rVV10": -0.32, "r²SCAN": 0.03, "rev-vdW-DF2": -0.14, "PBE0-D3(BJ)": -0.21}, "products": {"r²SCAN+rVV10": -1.18, "r²SCAN": -0.83, "rev-vdW-DF2": -0.97, "PBE0-D3(BJ)": -1.07}}, "barrier_eV": {"r²SCAN+rVV10": 0.85, "r²SCAN": 0.86, "rev-vdW-DF2": 0.91, "PBE0-D3(BJ)": 0.89}, "r²SCAN+rVV10": {"zero-point_energies_to_add_eV": {"before the top": 0.13, "top": 0.05, "products": 0.12}, "bare_film": {"M's_neighbours_Å": "O 1.79, O 1.85, O 1.89, O 1.91", "X's_neighbours_Å": "Ga 1.79, Ga 1.81", "angles_at_X_from_M_degrees": [103], "distances_Å": {"M–X": 1.79}, "Bader_charges": {"M": 1.9, "X": -1.23}, "gap_at_Γ_eV": {"r²SCAN+rVV10": 2.6, "PBE0-D3(BJ)": 4.58}}, "before the top": {"distances_Å": {"M–X": 2.92, "M–Y": 1.99, "Y–H": 1.04, "X–H": 1.74}, "Bader_charges": {"M": 1.94, "X": -1.3, "Y": -1.31, "H": 0.53}, "Y's_neighbours_Å": "H 1.02, H 1.02, H 1.04, Ga 1.99", "other_bonds_changed": {"made": {"Ga–O(X)": 1, "Ga(M)–O": 1, "Ga–O": 1}, "parted": {"Ga–O": 4}}, "gap_at_Γ_eV": {"r²SCAN+rVV10": 2.59, "PBE0-D3(BJ)": 4.57}}, "top": {"distances_Å": {"M–X": 3.24, "M–Y": 1.89, "Y–H": 2.52, "X–H": 0.97}, "Bader_charges": {"M": 1.89, "X": -1.28, "Y": -1.38, "H": 0.61}, "other_bonds_changed": {"made": {"Ga–O(X)": 1, "Ga(M)–O": 1}, "parted": {"Ga–O": 2}}, "gap_at_Γ_eV": {"r²SCAN+rVV10": 2.23, "PBE0-D3(BJ)": 4.04}}, "products": {"distances_Å": {"M–X": 2.08, "M–Y": 1.98, "Y–H": 3.72, "X–H": 0.98}, "Bader_charges": {"M": 1.95, "X": -1.28, "Y": -1.34, "H": 0.63}, "Y's_neighbours_Å": "H 1.02, H 1.02, Ga 1.98, Ga 2.05", "other_bonds_changed": {"made": {"Ga(M)–O": 1, "Ga–N(Y)": 1, "Ga–O": 1}, "parted": {"Ga–O": 2}}, "gap_at_Γ_eV": {"r²SCAN+rVV10": 2.37, "PBE0-D3(BJ)": 4.35}}, "atoms_about_M_at_the_top_Å": "Ga(M) 0.00 0.00 0.00; N(Y) 1.82 0.14 -0.50; O 0.27 0.75 1.75; O -0.49 1.75 -0.68; O -1.88 -0.54 -0.25; O 0.04 -1.92 0.55; H 2.06 0.72 -1.29; H 2.43 -0.68 -0.48; Ga -1.84 -1.90 1.12; H(H) 0.94 -1.13 -2.48; Ga -0.39 2.84 0.85; Ga 0.01 -2.86 -1.05; Ga 2.16 1.37 1.90; O(X) 0.31 -1.87 -2.63; O 1.38 -4.08 -1.35; O 3.63 -2.05 -2.63; O 2.23 0.07 -4.41; O -1.76 -1.87 -4.29; Ga 2.59 -3.68 -2.69; Ga 0.03 -2.39 -4.73; O 2.01 -2.80 -4.47", "rates": {"25 °C": {"log10_prefactor_per_s": 13.9, "log10_rate_once_there_per_s": -0.4, "log10_rate_at_1_bar_per_s": -0.4, "its_range_over_the_methods": [-1.5, -0.4], "free_energy_of_reaction_eV": -0.59}, "400 °C": {"log10_prefactor_per_s": 13.5, "log10_rate_once_there_per_s": 7.1, "log10_rate_at_1_bar_per_s": 6.8, "its_range_over_the_methods": [4.4, 6.8], "free_energy_of_reaction_eV": 0.04}, "900 °C": {"log10_prefactor_per_s": 13.4, "log10_rate_once_there_per_s": 9.8, "log10_rate_at_1_bar_per_s": 6.4, "its_range_over_the_methods": [4.9, 6.4], "free_energy_of_reaction_eV": 0.85}}}, "doubts": ["Some of these results are doubtful; see the notes after them."], "notes_on_the_results": {"doubts": ["With the gas taken from the path's start, the film relaxes to a form 0.20 eV over its first, so energies over the bare film may be too high by as much, and the barrier off by as much."]}}, {"cell": 1, "atoms_M_and_X": [22, 47], "chosen_for": "being typical", "outcome": "The path has one saddle. With the rest of the film held, the reacting atoms have no unstable vibration at the top, so their softest stands in for it, and any rate is rougher. The products' lowest form is 0.50 eV under the path's own end.", "over_the_free_gas_and_the_bare_film_eV": {"before the top": {"r²SCAN+rVV10": 1.08, "r²SCAN": 1.42, "rev-vdW-DF2": 1.42, "PBE0-D3(BJ)": 1.04}, "top": {"r²SCAN+rVV10": 2.05, "r²SCAN": 2.39, "rev-vdW-DF2": 2.28, "PBE0-D3(BJ)": 2.06}, "products": {"r²SCAN+rVV10": 1.53, "r²SCAN": 1.89, "rev-vdW-DF2": 1.7, "PBE0-D3(BJ)": 1.59}}, "barrier_eV": {"r²SCAN+rVV10": 0.96, "r²SCAN": 0.97, "rev-vdW-DF2": 0.85, "PBE0-D3(BJ)": 1.02}, "r²SCAN+rVV10": {"zero-point_energies_to_add_eV": {"before the top": 0.19, "top": 0.09, "products": 0.13}, "bare_film": {"M's_neighbours_Å": "O 1.96, O 1.96, O 1.99, O 2.00, O 2.01, O 2.05", "X's_neighbours_Å": "Ga 1.82, Ga 1.84, Ga 2.01", "angles_at_X_from_M_degrees": [112, 136], "distances_Å": {"M–X": 2.01}, "Bader_charges": {"M": 2.02, "X": -1.3}, "gap_at_Γ_eV": {"r²SCAN+rVV10": 2.6, "PBE0-D3(BJ)": 4.58}}, "before the top": {"distances_Å": {"M–X": 2.07, "M–Y": 1.96, "Y–H": 1.02, "X–H": 2.47}, "Bader_charges": {"M": 1.98, "X": -1.3, "Y": -1.33, "H": 0.47}, "Y's_neighbours_Å": "H 1.02, H 1.02, H 1.03, Ga 1.96", "other_bonds_changed": {"made": {"Ga–O": 3}, "parted": {"Ga–O": 3, "Ga(M)–O": 1}}, "gap_at_Γ_eV": {"r²SCAN+rVV10": 2.55, "PBE0-D3(BJ)": 4.51}}, "top": {"distances_Å": {"M–X": 2.74, "M–Y": 1.9, "Y–H": 1.46, "X–H": 1.07}, "Bader_charges": {"M": 1.93, "X": -1.28, "Y": -1.45, "H": 0.57}, "other_bonds_changed": {"made": {"Ga–O": 2}, "parted": {"Ga(M)–O": 1}}, "gap_at_Γ_eV": {"r²SCAN+rVV10": 2.38, "PBE0-D3(BJ)": 4.29}}, "products": {"distances_Å": {"M–X": 2.57, "M–Y": 1.94, "Y–H": 3.25, "X–H": 1.01}, "Bader_charges": {"M": 1.92, "X": -1.35, "Y": -1.36, "H": 0.67}, "Y's_neighbours_Å": "H 1.01, H 1.02, Ga 1.94, Ga 2.03", "other_bonds_changed": {"made": {"Ga–O": 4, "Ga–N(Y)": 1}, "parted": {"Ga–O": 1, "Ga(M)–O": 1}}, "gap_at_Γ_eV": {"r²SCAN+rVV10": 2.35, "PBE0-D3(BJ)": 4.28}}, "atoms_about_M_at_the_top_Å": "Ga(M) 0.00 0.00 0.00; O 1.69 -0.64 0.30; O -0.72 0.69 1.56; O -0.91 -1.64 -0.20; N(Y) -0.20 0.57 -1.80; H(H) -1.39 1.08 -1.11; O 1.10 1.88 -0.04; H 0.11 1.47 -2.14; H -0.82 0.15 -2.49; O(X) -2.23 1.47 -0.59; Ga 2.64 0.66 -0.62; Ga 0.26 2.30 1.85; Ga -1.02 -2.30 -1.95; Ga -1.68 3.23 -0.60; Ga 1.12 -0.60 -3.51; O -0.65 -1.30 -3.49; O -0.41 3.51 -1.89; O -3.08 -0.55 -2.57; Ga -3.52 1.05 -1.88; O 1.34 1.12 -4.28; O -1.40 1.39 -4.36; O -3.37 2.60 -2.88; O -4.98 1.22 -0.83; O -3.16 4.29 -0.62", "rates": {"25 °C": {"log10_prefactor_per_s": 14.4, "log10_rate_once_there_per_s": -1.9, "log10_rate_at_1_bar_per_s": -31.5, "its_range_over_the_methods": [-37.3, -31.5], "free_energy_of_reaction_eV": 2.13}, "400 °C": {"log10_prefactor_per_s": 13.5, "log10_rate_once_there_per_s": 6.3, "log10_rate_at_1_bar_per_s": -11.8, "its_range_over_the_methods": [-14.4, -11.8], "free_energy_of_reaction_eV": 2.8}, "900 °C": {"log10_prefactor_per_s": 13.3, "log10_rate_once_there_per_s": 9.1, "log10_rate_at_1_bar_per_s": -5.0, "its_range_over_the_methods": [-6.5, -5.0], "free_energy_of_reaction_eV": 3.65}}}, "doubts": ["Some of these results are doubtful; see the notes after them."], "notes_on_the_results": {"doubts": ["With the gas taken from the path's start, the film relaxes to a form 0.30 eV over its first, so energies over the bare film may be too high by as much, and the barrier off by as much.", "The path's own end is only 0.04 eV under its top, so the way on to the products' lowest form may pass higher."]}}, {"cell": 2, "atoms_M_and_X": [37, 62], "chosen_for": "a low top", "outcome": "The path has one saddle. The barrier counts from another minimum of the molecule's, which lies 0.28 eV under the path's start. M and X stay bonded in the products.", "over_the_free_gas_and_the_bare_film_eV": {"before the top": {"r²SCAN+rVV10": -0.22, "r²SCAN": 0.12, "rev-vdW-DF2": 0.06, "PBE0-D3(BJ)": -0.13}, "top": {"r²SCAN+rVV10": 0.21, "r²SCAN": 0.55, "rev-vdW-DF2": 0.48, "PBE0-D3(BJ)": 0.29}, "products": {"r²SCAN+rVV10": -0.63, "r²SCAN": -0.28, "rev-vdW-DF2": -0.39, "PBE0-D3(BJ)": -0.54}}, "barrier_eV": {"r²SCAN+rVV10": 0.42, "r²SCAN": 0.43, "rev-vdW-DF2": 0.42, "PBE0-D3(BJ)": 0.42}, "r²SCAN+rVV10": {"zero-point_energies_to_add_eV": {"before the top": 0.17, "top": 0.02, "products": 0.16}, "top's_imaginary_wavenumber_with_the_rest_of_the_film_held_per_cm": 779, "bare_film": {"M's_neighbours_Å": "O 1.78, O 1.87, O 1.89, O 1.92", "X's_neighbours_Å": "Ga 1.78, Ga 1.82", "angles_at_X_from_M_degrees": [140], "distances_Å": {"M–X": 1.78}, "Bader_charges": {"M": 1.94, "X": -1.29}, "gap_at_Γ_eV": {"r²SCAN+rVV10": 2.4, "PBE0-D3(BJ)": 4.38}}, "before the top": {"distances_Å": {"M–X": 1.9, "M–Y": 1.93, "Y–H": 1.02, "X–H": 3.4}, "Bader_charges": {"M": 1.94, "X": -1.32, "Y": -1.33, "H": 0.47}, "Y's_neighbours_Å": "H 1.02, H 1.02, H 1.03, Ga 1.93", "other_bonds_changed": {"made": {"Ga–O(X)": 1}}, "gap_at_Γ_eV": {"r²SCAN+rVV10": 2.49, "PBE0-D3(BJ)": 4.45}}, "top": {"distances_Å": {"M–X": 1.89, "M–Y": 2.24, "Y–H": 1.22, "X–H": 1.26}, "Bader_charges": {"M": 1.95, "X": -1.31, "Y": -1.42, "H": 0.58}, "other_bonds_changed": {"made": {"Ga–N(Y)": 1}}, "gap_at_Γ_eV": {"r²SCAN+rVV10": 2.5, "PBE0-D3(BJ)": 4.42}}, "products": {"distances_Å": {"M–X": 1.96, "M–Y": 1.95, "Y–H": 2.22, "X–H": 0.99}, "Bader_charges": {"M": 1.93, "X": -1.32, "Y": -1.36, "H": 0.64}, "Y's_neighbours_Å": "H 1.02, H 1.03, Ga 1.95, Ga 2.09", "other_bonds_changed": {"made": {"Ga–N(Y)": 1}}, "gap_at_Γ_eV": {"r²SCAN+rVV10": 2.51, "PBE0-D3(BJ)": 4.48}}, "atoms_about_M_at_the_top_Å": "Ga(M) 0.00 0.00 0.00; O 1.35 0.32 1.22; O -1.06 -1.53 0.13; O(X) 0.91 -0.53 -1.56; H(H) 0.56 0.66 -1.79; O -1.48 1.09 0.76; N(Y) 0.04 1.71 -1.45; H -0.98 1.72 -1.34; H 0.47 2.29 -0.72; O 1.71 3.13 0.47; Ga 1.62 -1.79 -2.66; O 3.03 1.57 -1.47; O 0.34 -3.28 -2.19; Ga 0.12 2.82 -3.21; O 1.00 1.27 -3.98; Ga 2.70 1.35 -3.28; O -1.79 2.71 -3.21; O 0.54 -1.75 -4.22; O -0.28 4.39 -1.91; O 1.91 3.51 -2.88", "rates": {"25 °C": {"log10_prefactor_per_s": 15.3, "log10_rate_once_there_per_s": 8.2, "log10_rate_at_1_bar_per_s": 1.0, "its_range_over_the_methods": [-4.8, 1.0], "free_energy_of_reaction_eV": -0.01}, "400 °C": {"log10_prefactor_per_s": 14.1, "log10_rate_once_there_per_s": 10.9, "log10_rate_at_1_bar_per_s": 2.8, "its_range_over_the_methods": [0.2, 2.8], "free_energy_of_reaction_eV": 0.66}, "900 °C": {"log10_prefactor_per_s": 13.7, "log10_rate_once_there_per_s": 11.9, "log10_rate_at_1_bar_per_s": 3.6, "its_range_over_the_methods": [2.2, 3.6], "free_energy_of_reaction_eV": 1.51}}}}, {"cell": 3, "atoms_M_and_X": [16, 98], "chosen_for": "being typical", "outcome": "The path has one saddle. The molecule rests on another atom than M, and the barrier includes its move from there, where it may split more easily. The products' lowest form is 0.49 eV under the path's own end. M and X stay bonded in the products.", "over_the_free_gas_and_the_bare_film_eV": {"before the top": {"r²SCAN+rVV10": 0.47, "r²SCAN": 0.8, "rev-vdW-DF2": 0.83, "PBE0-D3(BJ)": 0.5}, "top": {"r²SCAN+rVV10": 1.98, "r²SCAN": 2.33, "rev-vdW-DF2": 2.14, "PBE0-D3(BJ)": 2.13}, "products": {"r²SCAN+rVV10": 0.38, "r²SCAN": 0.72, "rev-vdW-DF2": 0.63, "PBE0-D3(BJ)": 0.47}}, "barrier_eV": {"r²SCAN+rVV10": 1.5, "r²SCAN": 1.53, "rev-vdW-DF2": 1.31, "PBE0-D3(BJ)": 1.63}, "r²SCAN+rVV10": {"zero-point_energies_to_add_eV": {"before the top": 0.17, "top": 0.02, "products": 0.15}, "top's_imaginary_wavenumber_with_the_rest_of_the_film_held_per_cm": 945, "bare_film": {"M's_neighbours_Å": "O 1.84, O 1.87, O 1.88, O 1.88", "X's_neighbours_Å": "Ga 1.88, Ga 1.90, Ga 2.01", "angles_at_X_from_M_degrees": [123, 136], "distances_Å": {"M–X": 1.88}, "Bader_charges": {"M": 1.94, "X": -1.33}, "gap_at_Γ_eV": {"r²SCAN+rVV10": 2.53, "PBE0-D3(BJ)": 4.52}}, "before the top": {"distances_Å": {"M–X": 1.85, "M–Y": 2.89, "Y–H": 1.02, "X–H": 3.13}, "Bader_charges": {"M": 1.92, "X": -1.32, "Y": -1.39, "H": 0.49}, "Y's_neighbours_Å": "H 1.02, H 1.03, H 1.03, Ga 1.97", "other_bonds_changed": {"made": {"Ga–O": 2, "Ga–N(Y)": 1}, "parted": {"Ga–O": 2}}, "gap_at_Γ_eV": {"r²SCAN+rVV10": 2.49, "PBE0-D3(BJ)": 4.49}}, "top": {"distances_Å": {"M–X": 2.32, "M–Y": 2.28, "Y–H": 1.33, "X–H": 1.21}, "Bader_charges": {"M": 1.95, "X": -1.31, "Y": -1.4, "H": 0.54}, "other_bonds_changed": {"made": {"Ga–O": 2, "Ga–O(X)": 1, "Ga(M)–O": 1, "Ga–N(Y)": 1}, "parted": {"Ga–O(X)": 1, "Ga–O": 2}}, "gap_at_Γ_eV": {"r²SCAN+rVV10": 2.36, "PBE0-D3(BJ)": 4.27}}, "products": {"distances_Å": {"M–X": 2.03, "M–Y": 1.96, "Y–H": 4.02, "X–H": 0.97}, "Bader_charges": {"M": 1.95, "X": -1.32, "Y": -1.39, "H": 0.63}, "Y's_neighbours_Å": "H 1.02, H 1.03, Ga 1.94, Ga 1.96", "other_bonds_changed": {"made": {"Ga–O": 3, "Ga–N(Y)": 1}, "parted": {"Ga–O": 2}}, "gap_at_Γ_eV": {"r²SCAN+rVV10": 2.42, "PBE0-D3(BJ)": 4.35}}, "atoms_about_M_at_the_top_Å": "Ga(M) 0.00 0.00 0.00; O -1.29 1.02 -0.85; O -1.18 -1.24 0.75; O 1.50 1.15 0.05; H(H) 1.01 -0.49 1.66; O 0.74 0.02 -2.04; N(Y) 1.57 -1.40 0.87; H 1.02 -2.03 0.27; O(X) 0.51 0.47 2.21; H 2.41 -1.16 0.33; Ga -0.37 1.68 -2.37; Ga 2.41 1.21 1.72; O -0.04 -3.09 -0.94; Ga -1.17 -1.61 2.57; O 0.48 -1.96 3.30; Ga 0.96 -0.15 3.97; Ga 2.02 -2.66 2.38; O 2.72 -0.05 3.34; O 2.14 2.96 2.28; Ga 0.40 2.92 3.22; O 2.95 -3.23 -0.84; O 1.47 -4.18 1.43; O 0.89 1.74 4.60; O 3.97 -2.54 1.83", "rates": {"25 °C": {"log10_prefactor_per_s": 15.5, "log10_rate_once_there_per_s": -9.9, "log10_rate_at_1_bar_per_s": -28.9, "its_range_over_the_methods": [-34.8, -28.9], "free_energy_of_reaction_eV": 0.99}, "400 °C": {"log10_prefactor_per_s": 14.3, "log10_rate_once_there_per_s": 3.0, "log10_rate_at_1_bar_per_s": -10.4, "its_range_over_the_methods": [-13.0, -10.4], "free_energy_of_reaction_eV": 1.65}, "900 °C": {"log10_prefactor_per_s": 13.9, "log10_rate_once_there_per_s": 7.5, "log10_rate_at_1_bar_per_s": -4.0, "its_range_over_the_methods": [-5.5, -4.0], "free_energy_of_reaction_eV": 2.49}}}}, {"cell": 3, "atoms_M_and_X": [36, 50], "chosen_for": "being typical", "outcome": "The path has one saddle. The molecule rests on another atom than M, and the barrier includes its move from there, where it may split more easily. The products' lowest form is 0.40 eV under the path's own end. M and X stay bonded in the products.", "over_the_free_gas_and_the_bare_film_eV": {"before the top": {"r²SCAN+rVV10": 0.27, "r²SCAN": 0.65, "rev-vdW-DF2": 0.24, "PBE0-D3(BJ)": 0.53}, "top": {"r²SCAN+rVV10": 2.47, "r²SCAN": 2.83, "rev-vdW-DF2": 2.58, "PBE0-D3(BJ)": 2.6}, "products": {"r²SCAN+rVV10": 1.01, "r²SCAN": 1.39, "rev-vdW-DF2": 0.98, "PBE0-D3(BJ)": 1.26}}, "barrier_eV": {"r²SCAN+rVV10": 2.2, "r²SCAN": 2.18, "rev-vdW-DF2": 2.34, "PBE0-D3(BJ)": 2.07}, "r²SCAN+rVV10": {"zero-point_energies_to_add_eV": {"before the top": 0.17, "top": 0.02, "products": 0.16}, "top's_imaginary_wavenumber_with_the_rest_of_the_film_held_per_cm": 910, "bare_film": {"M's_neighbours_Å": "O 1.80, O 1.84, O 1.85, O 1.89", "X's_neighbours_Å": "Ga 1.84, Ga 1.87, Ga 2.02", "angles_at_X_from_M_degrees": [114, 114], "distances_Å": {"M–X": 1.84}, "Bader_charges": {"M": 1.93, "X": -1.3}, "gap_at_Γ_eV": {"r²SCAN+rVV10": 2.53, "PBE0-D3(BJ)": 4.52}}, "before the top": {"distances_Å": {"M–X": 1.85, "M–Y": 3.77, "Y–H": 1.02, "X–H": 3.34}, "Bader_charges": {"M": 1.9, "X": -1.28, "Y": -1.32, "H": 0.44}, "Y's_neighbours_Å": "H 1.02, H 1.02, H 1.05, Ga 1.97", "other_bonds_changed": {"made": {"Ga–O(X)": 1, "Ga–O": 5, "Ga–N(Y)": 1}, "parted": {"Ga–O": 3, "Ga–O(X)": 1}}, "gap_at_Γ_eV": {"r²SCAN+rVV10": 2.09, "PBE0-D3(BJ)": 4.07}}, "top": {"distances_Å": {"M–X": 1.87, "M–Y": 2.34, "Y–H": 1.43, "X–H": 1.13}, "Bader_charges": {"M": 1.94, "X": -1.31, "Y": -1.34, "H": 0.6}, "other_bonds_changed": {"made": {"Ga–O": 3, "Ga–N(Y)": 1}, "parted": {"Ga–O(X)": 1}}, "gap_at_Γ_eV": {"r²SCAN+rVV10": 2.45, "PBE0-D3(BJ)": 4.4}}, "products": {"distances_Å": {"M–X": 1.97, "M–Y": 2.04, "Y–H": 2.63, "X–H": 0.97}, "Bader_charges": {"M": 1.96, "X": -1.29, "Y": -1.34, "H": 0.62}, "Y's_neighbours_Å": "H 1.02, H 1.02, Ga 1.93, Ga 2.04", "other_bonds_changed": {"made": {"Ga–O": 6, "Ga–N(Y)": 1}, "parted": {"Ga–O": 4, "Ga–O(X)": 1}}, "gap_at_Γ_eV": {"r²SCAN+rVV10": 1.8, "PBE0-D3(BJ)": 3.76}}, "atoms_about_M_at_the_top_Å": "Ga(M) 0.00 0.00 0.00; O 1.23 1.35 0.35; O -0.09 0.58 -1.78; O(X) 0.07 -1.51 1.11; O -1.45 0.88 0.85; H(H) -0.46 -1.96 0.22; H -1.63 -0.93 -1.16; N(Y) -1.08 -1.79 -1.05; O 1.95 -0.98 -0.98; H -0.42 -1.77 -1.84; Ga 0.84 2.47 -1.14; Ga 0.86 1.89 2.05; Ga 0.87 -1.29 2.78; O 0.32 0.49 3.18; O 2.53 -0.32 2.04; O -2.14 -1.16 2.89; O 1.19 -3.64 -0.36; Ga -2.90 -2.25 1.64; O -2.24 -1.27 -3.28; O -2.40 -3.42 0.26; Ga -2.53 -2.98 -1.65; Ga 2.04 -3.73 1.27; O 2.10 -2.73 2.82; Ga -0.71 -4.56 0.13; O 0.21 -4.46 1.73; O -1.12 -4.51 -1.68", "rates": {"25 °C": {"log10_prefactor_per_s": 15.3, "log10_rate_once_there_per_s": -21.9, "log10_rate_at_1_bar_per_s": -37.1, "its_range_over_the_methods": [-43.2, -37.1], "free_energy_of_reaction_eV": 1.63}, "400 °C": {"log10_prefactor_per_s": 14.2, "log10_rate_once_there_per_s": -2.3, "log10_rate_at_1_bar_per_s": -14.0, "its_range_over_the_methods": [-16.7, -14.0], "free_energy_of_reaction_eV": 2.29}, "900 °C": {"log10_prefactor_per_s": 13.9, "log10_rate_once_there_per_s": 4.4, "log10_rate_at_1_bar_per_s": -6.0, "its_range_over_the_methods": [-7.5, -6.0], "free_energy_of_reaction_eV": 3.12}}}, "doubts": ["Some of these results are doubtful; see the notes after them."], "notes_on_the_results": {"doubts": ["With the gas taken from the path's start, the film relaxes to a form 0.30 eV over its first, so energies over the bare film may be too high by as much, and the barrier off by as much."]}}], "run_times": ["r²SCAN+rVV10 relaxation of the film alone, in VASP, 3 runs (105 atoms): 396 to 876 s each on 16 vCPUs (AMD EPYC, Intel Xeon).", "a search for the reaction's paths with the learned potential PET-MAD and D3(BJ), 3 runs (109 atoms): 6,159 to 7,564 s each on 8 vCPUs (AMD EPYC).", "r²SCAN+rVV10 search for the saddle and its two sides, in VASP, with the learned potential PET-MAD choosing the steps, 5 runs (109 atoms): 2,013 to 6,415 s each on 16 vCPUs (AMD EPYC, Intel Xeon).", "r²SCAN+rVV10 relaxation of the products, in VASP, with the learned potential PET-MAD choosing the steps, 5 runs (109 atoms): 418 to 696 s each on 16 vCPUs (AMD EPYC, Intel Xeon).", "single points in r²SCAN+rVV10, then rev-vdW-DF2, then r²SCAN, then PBE0-D3(BJ), in VASP, 19 runs (4 to 109 atoms): 165 to 5,795 s each on 16 vCPUs (AMD EPYC, Intel Xeon).", "r²SCAN+rVV10 vibrations of the reacting atoms, by finite differences, in VASP, 20 runs (105 to 109 atoms): 1,119 to 7,071 s each on 16 vCPUs (AMD EPYC, Intel Xeon).", "r²SCAN+rVV10 single points with no spin, opposed spins and as a triplet, in VASP, 10 runs (109 atoms): 1,016 to 9,359 s each on 16 vCPUs (AMD EPYC, Intel Xeon).", "r²SCAN+rVV10 relaxation of the film once the gas is taken out, in VASP, with the learned potential PET-MAD choosing the steps, 5 runs (105 atoms): 769 to 2,611 s each on 16 vCPUs (AMD EPYC, Intel Xeon).", "r²SCAN+rVV10 relaxation and vibrations of the free gas, in VASP (4 atoms): 650 s on 16 vCPUs (Intel Xeon)."]}